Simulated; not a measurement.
{"formula": "Hf2Pd3", "space_group": "C2/m", "property": "orbital make-up of the electronic states", "method": {"name": "r²SCAN, with Löwdin's projections of the states", "program": "our DFT code", "known_error": "In our tests on 61 crystals, our DFT code and VASP agreed within 0.05 eV on a centre and 1 point on a share nine times in ten, but another choice of orbitals often changes a share by 10 to 60% of itself, and typically moves a centre by 0.1 eV, or by 0.3 for an early metal's d and 0.7 for a metal's p."}, "notes": ["Our DFT code projects the states on free atoms' orbitals, made orthogonal by Löwdin's method, and our own script averages over energy, so counts and shares are approximate.", "A shell's centre is the mean energy of the middle 80% of its filled states, over all its element's atoms, and its marks are the means around their 10% and 90% points. Its count includes its share of the bonds, so a formally empty shell has one too.", "Energies are from the Fermi level, and states are counted down to −12 eV, or −17 for Hf 5d. A shell may have gaps between its marks, so its centre is a mean and needn't be a level. Weight in a distant band can pull a mark far out, and the centre too.", "Densities of states are of both spins, and are converged to about 5%, except beside narrow peaks and in dips. Those at the Fermi level are averaged over about 0.1 eV, so beside a steep edge they take in its tail.", "The rest of the states lies in shells that aren't named, such as most elements' outer s, or in no orbital, as between the atoms. Most metals' empty p shells aren't projected on, so their neighbours' counts and shares take in part of that weight.", "These states are calculated without spin–orbit coupling, which would split Hf 5d."], "caution": "The crystal's structure or ground state is in some doubt; see the notes after the results.", "structure": {"cell": {"a": 9.15, "b": 3.483, "c": 6.954, "beta": 128.06}, "sites": [["Hf", "4i", 0.2008, 0, 0.7742], ["Pd", "2a", 0, 0, 0], ["Pd", "4i", 0.4124, 0, 0.6119]], "relaxed_in": "r²SCAN", "starting_structure": "a calculated one from the Alexandria database"}, "values": {"filled_shells": {"Hf 5d": {"electrons_per_atom": 2.9, "centre_eV": -2.63, "lower_mark_eV": -5.1, "upper_mark_eV": -0.4}, "Pd 4d": {"electrons_per_atom": 9.2, "centre_eV": -3.64, "lower_mark_eV": -5.0, "upper_mark_eV": -2.1}}, "states_at_the_fermi_level_per_eV_per_atom": 0.44, "mean_states_per_eV_per_atom_in_ranges_from_the_fermi_level": {"−1.5 to 0 eV": 0.56, "−0.3 to 0 eV": 0.48, "0 to 0.3 eV": 0.45, "0 to 1.5 eV": 0.58}, "shares_at_the_fermi_level_percent": {"Hf 5d": 54, "Pd 4d": 18, "the rest": 28}, "states_at_the_fermi_level_per_eV_per_atom_of_its_element": {"Hf 5d": 0.58, "Pd 4d": 0.13}}, "ground_state": {"method": "r²SCAN", "program": "our DFT code", "energy_above_hull_meV_per_atom": 79, "magnetic_order": "none"}, "notes_on_the_results": {"notes": ["Within 1.5 eV of the Fermi level the density of states, per eV and atom and averaged over about 0.1 eV, is highest (0.75) at +0.50 eV. Within 1.5 eV of the Fermi level it is lowest (0.43) at +0.10 eV.", "The remaining notes are on the crystal's structure and ground state.", "Another structure of this formula, one built by analogy with a form of Ti₂Pd₃, in space group Cmcm, lies 78 meV per atom below the crystal."]}, "run_times": {"this_property": ["Our DFT code, r²SCAN single point with density of states (5 atoms, 11×11×11 k-mesh, 21×21×21 k-mesh for the density of states): 59 s on 16 vCPUs (Intel Xeon)."]}}